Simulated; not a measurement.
{"formula": "BAs", "space_group": "F-43m", "property": "a dopant's or impurity's charge states, levels and formation energy", "of": {"defect": "Be on B's site"}, "series": ["Guests on B's site in BAs (F-43m)", "Be on B's site in different crystals"], "results": {"r²SCAN": {"method": {"name": "r²SCAN supercell at one k-point, searched from several starting structures in PBEsol, corrected for its size, and set against HSE06's band edges, with the energies of the states that are stable or nearly so from a larger supercell of 128 atoms at four k-points", "program": "VASP 6.6.1 for the supercells and the alignment of the band edges, and our DFT code for the host's permittivities, gap in HSE06 and competing phases, with our own scripts for the search, the relaxations and the size correction", "known_error": "As it's run here, 23 levels of single acceptors were 0.20 eV from measured ones on average, or 48% of their mean depth, and mostly too deep. It gave no value for 1 more, which may be the harder ones. The tests of the method as it's run here weren't blind: the calculation, and our rules for which values count, were refined after results on those cases had been seen, though nothing was fitted to them. With earlier builds and no larger supercell, a blind test missed our pass mark on 15 acceptors, whose depths were 0.20 eV from measured ones on average (75% of the mean depth), and mostly too large. Formation energies were checked only for 8 interstitial 3d metals in Si, and were 0.43 eV (16%) from measured ones on average, and mostly too low.", "formation_energies": "They are VASP's, all lowered by 0.03 eV, which is our DFT code's difference from it on single points at a charge of −1, each with its own elements. That is because VASP's PAW files here are lighter."}, "values": {"host_band_gap_in_HSE06_eV": 1.83, "stable_charges": [0, -1], "transition_levels": [{"charges": "0/-1", "rests_on": "a hydrogen-like model with r²SCAN's band mass", "above_valence_band_eV": 0.07, "below_conduction_band_eV": 1.76, "kind": "shallow acceptor"}], "formation_energy_with_fermi_level_at_valence_band_top_eV": {"0": 1.23, "-1": 1.31}, "formation_energy_with_fermi_level_in_mid_gap_eV": 0.39, "growth_for_these_energies": {"favours_the_defect": "most", "chemical_potentials_from_elements_at_0_K_eV": {"Be": -0.71, "B": -0.24}, "in_equilibrium_with": ["the phases into which the crystal would decompose, in its place", "elemental As", "solid B₆As from the Materials Project", "solid BeAs₂ (structure by analogy)"]}}, "bader_charges": {"method": "Bader's partition of r²SCAN's density in our DFT code, on VASP's structures and spins, in units of e. They are usually much smaller than formal charges.", "by_the_cell's_charge": {"−1": {"guest": 1.55, "atom_that_it_replaces": 0.21, "nearest_neighbours": [{"element": "As", "count": 4, "mean_charge": -0.57, "in_the_perfect_crystal": -0.21}]}}}, "second_code": {"method": "Our DFT code repeated the stable states in r²SCAN as single points on VASP's structures and spins, with its own PAW files and its own energies of the elements. It then searched each for a lower electronic state, with the spin free and the atoms held. The structures, the band edges, any change in a larger supercell and any hydrogen-like estimate are taken from the first calculation, so those aren't checked.", "formation_energy_from_the_elements_in_mid_gap": {"VASP_eV": -0.04, "dft_eV": -0.07}, "search_by_charge": {"−1": "It found no state more than 0.05 eV lower."}}}, "HSE06": {"method": {"name": "HSE06 supercell at one k-point, with the atoms relaxed from where r²SCAN left them after a search in PBEsol, and corrected for its size, with r²SCAN's changes of energy in a larger supercell of 128 atoms at four k-points", "program": "Our DFT code, after the semilocal runs in VASP 6.6.1, with our own scripts for the search, the relaxations and the size correction", "known_error": "As it's run here, 22 levels of single acceptors were 0.12 eV from measured ones on average, or 29% of their mean depth. It gave no value for 2 more, which may be the harder ones. The tests of the method as it's run here weren't blind: the calculation, and our rules for which values count, were refined after results on those cases had been seen, though nothing was fitted to them."}, "values": {"host_band_gap_eV": 1.83, "stable_charges": [0, -1], "transition_levels": [{"charges": "0/-1", "above_valence_band_eV": 0.24, "below_conduction_band_eV": 1.59, "doubt": "Its hole may be widely spread, which in so small a cell makes it too deep"}]}}, "DD-RSH-CAM": {"method": {"name": "DD-RSH-CAM supercell at one k-point, with the atoms relaxed from where r²SCAN left them after a search in PBEsol, and corrected for its size, with r²SCAN's changes of energy in a larger supercell of 128 atoms at four k-points", "program": "Our DFT code, after the semilocal runs in VASP 6.6.1, with our own scripts for the search, the relaxations and the size correction", "known_error": "As it's run here, 20 levels of single acceptors were 0.53 eV from measured ones on average, or 122% of their mean depth, and mostly too deep. We count that as a miss. It gave no value for 4 more, which may be the harder ones. The tests of the method as it's run here weren't blind: the calculation, and our rules for which values count, were refined after results on those cases had been seen, though nothing was fitted to them."}, "values": {"stable_charges": null, "transition_levels": null}}}, "agreement": "The functionals r²SCAN and HSE06 agree that this defect can turn negative (an acceptor level), and that it is stable at a charge of 0 and −1. A level counts here however deep it is, and needn't dope the crystal. The defect has no settled list of charges in DD-RSH-CAM. The one level that can be compared is (0/−1): r²SCAN and HSE06 put it 4% and 13% of the way up their gaps, and differ by 9% of the gap. In r²SCAN it is taken as shallow, with a hydrogen-like model's depth. Levels that aren't settled in DD-RSH-CAM are left out of this comparison, and may differ more. These results aren't independent: the hybrids start from r²SCAN's structures and spins, or from each other's, and try no other charge, and r²SCAN takes HSE06's band edges.", "formation_energy_from_the_elements_in_mid_gap": {"about": "The guest comes from its element at 0 K, and any atom that it replaces returns to its own, so no compound limits their chemical potentials. The Fermi level is in the middle of HSE06's gap, and each method has its own lowest charge there. The elements have r²SCAN's structures and magnetic orders in each method, but for weak moments and moves worth under 0.05 eV, and any change that r²SCAN found in a larger supercell is added in each. Unless it's noted otherwise, the r²SCAN and rev-vdW-DF2 values are VASP's, shifted by our DFT code's difference from it on single points in r²SCAN. The HSE06 value comes from the same code and supercells as its levels, with no dispersion forces. The rev-vdW-DF2 value comes from single points in VASP on r²SCAN's structures and spins, at each charge within 0.5 eV of the lowest in r²SCAN. HSE06's and rev-vdW-DF2's formation energies haven't been checked against measurements.", "r²SCAN": {"program": "VASP, shifted towards our DFT code", "charge": -1, "energy_eV": -0.07}, "HSE06": {"program": "our DFT code", "charge": -1, "energy_eV": -0.09, "by_charge_with_fermi_level_at_valence_band_top_eV": {"0": 0.59, "−1": 0.82}}, "rev-vdW-DF2": {"program": "VASP, shifted towards our DFT code", "charge": -1, "energy_eV": -0.14}, "agreement": {"on_the_sign": "too near zero to tell", "spread_eV": 0.07, "spread_as_percent_of_the_mean_size": 70}}, "explaining_quantities": {"about": "These are for the first supercell, and the charges that came out stable, except those whose energy is only an estimate. Each functional relaxes from the last one's structure, and stops once it's predicted to gain under 8 meV more (16 in r²SCAN, after its first step), so distances may be a few hundredths of an Å off its own minimum, or still the last one's. One k-point can split bonds that should be equal, by as much as 6% for a soft centre in a narrow gap, and so a splitting of that size doesn't show a real distortion. A guest's move off its site may be false too. Orbitals are Kohn–Sham ones at the supercell's one k-point, which misses the band edges, and count from that functional's own valence-band top with no correction for the cell's charge, so they aren't transition levels. The nearest atoms needn't all be bonded.", "host_band_edges_on_r²SCAN's_structure_with_the_mean_potentials_aligned": {"r²SCAN": {"valence_band_top_eV": 0.0, "conduction_band_bottom_eV": 1.37}, "HSE06": {"valence_band_top_eV": -0.3, "conduction_band_bottom_eV": 1.52}}, "host_static_permittivity_in_r²SCAN_principal_values": [9.4, 9.4, 9.4], "r²SCAN": {"moments_and_shares": "within VASP's atomic spheres", "nearest_atoms_of_the_replaced_atom_Å": {"As": [2.07, 2.07, 2.08, 2.08]}, "by_charge": {"-1": {"no_atom_moved_in_this_functional": true, "nearest_atoms_Å": {"As": [2.11, 2.11, 2.12, 2.12]}, "guest_off_its_site_Å": 0.02, "largest_move_of_a_host_atom_Å": 0.05, "the_cell's_moment_μB": 0, "highest_filled_orbital": {"eV": -0.12, "percent_on_the_guest": 4}, "lowest_empty_orbital": {"eV": 2.0, "percent_on_the_guest": 0}}}}, "HSE06": {"moments_and_shares": "Hirshfeld's and Voronoi's, in our DFT code", "nearest_atoms_of_the_replaced_atom_Å": {"As": [2.07, 2.07, 2.08, 2.08]}, "by_charge": {"0": {"no_atom_moved_in_this_functional": true, "nearest_atoms_Å": {"As": [2.11, 2.11, 2.13, 2.13]}, "guest_off_its_site_Å": 0.0, "largest_move_of_a_host_atom_Å": 0.06, "the_cell's_moment_μB": 1, "moment_on_the_guest_μB": 0.03, "highest_filled_orbital": {"eV": -0.16, "percent_on_the_guest": 4}, "lowest_empty_orbital": {"eV": 0.27, "percent_on_the_guest": 5}}, "-1": {"no_atom_moved_in_this_functional": true, "nearest_atoms_Å": {"As": [2.11, 2.11, 2.12, 2.12]}, "guest_off_its_site_Å": 0.02, "largest_move_of_a_host_atom_Å": 0.05, "the_cell's_moment_μB": 0, "highest_filled_orbital": {"eV": -0.2, "percent_on_the_guest": 4}, "lowest_empty_orbital": {"eV": 2.48, "percent_on_the_guest": 1}}}}, "DD-RSH-CAM": {"moments_and_shares": "Hirshfeld's and Voronoi's, in our DFT code", "nearest_atoms_of_the_replaced_atom_Å": {"As": [2.07, 2.07, 2.08, 2.08]}, "by_charge": {"+1": {"is_settled": false, "no_atom_moved_in_this_functional": true, "nearest_atoms_Å": {"As": [2.1, 2.1, 2.15, 2.16]}, "guest_off_its_site_Å": 0.01, "largest_move_of_a_host_atom_Å": 0.08, "the_cell's_moment_μB": 0, "highest_filled_orbital": {"eV": -0.92, "percent_on_the_guest": 12}, "lowest_empty_orbital": {"eV": 0.47, "percent_on_the_guest": 4}}, "0": {"is_settled": false, "no_atom_moved_in_this_functional": true, "nearest_atoms_Å": {"As": [2.11, 2.11, 2.13, 2.13]}, "guest_off_its_site_Å": 0.0, "largest_move_of_a_host_atom_Å": 0.06, "the_cell's_moment_μB": 1, "moment_on_the_guest_μB": 0.03, "highest_filled_orbital": {"eV": -0.14, "percent_on_the_guest": 4}, "lowest_empty_orbital": {"eV": 0.42, "percent_on_the_guest": 5}}, "-1": {"is_settled": false, "no_atom_moved_in_this_functional": true, "nearest_atoms_Å": {"As": [2.11, 2.11, 2.12, 2.12]}, "guest_off_its_site_Å": 0.02, "largest_move_of_a_host_atom_Å": 0.05, "the_cell's_moment_μB": 0, "highest_filled_orbital": {"eV": -0.18, "percent_on_the_guest": 5}, "lowest_empty_orbital": {"eV": 2.43, "percent_on_the_guest": 1}}}}}, "structure": {"host": {"relaxed_in": "r²SCAN", "relaxed_by": "our DFT code", "cell": {"a": 4.784}, "sites": [["B", "4a", 0, 0, 0], ["As", "4c", 0.25, 0.25, 0.25]], "starting_structure": "a measured one from the Crystallography Open Database"}, "defect_in_r²SCAN": {"supercell_vectors_Å": [[-7.177, 0.0, 7.177], [0.0, 7.177, 7.177], [-7.177, 7.177, 0.0]], "the_16_nearest_atoms_from_the_guest_by_charge_Å": {"-1": [["As", 1.23, 1.23, 1.2], ["As", -1.23, -1.23, 1.2], ["As", 1.21, -1.21, -1.24], ["As", -1.21, 1.21, -1.24], ["B", 0.02, 2.4, 2.38], ["B", -0.02, -2.4, 2.38], ["B", -2.4, -0.02, 2.39], ["B", 2.4, 0.02, 2.38], ["B", -2.39, 2.39, -0.03], ["B", 2.4, -2.39, -0.03], ["B", -2.4, -2.4, 0.0], ["B", 2.4, 2.4, 0.0], ["B", -0.02, 2.4, -2.41], ["B", 0.02, -2.4, -2.41], ["B", -2.4, 0.02, -2.41], ["B", 2.4, -0.02, -2.41]]}}}, "notes": {"on all the methods": ["Charges from +1 to −1 were calculated, in a supercell of 54 atoms whose images lie 10.1 Å apart. There, at one mean-value k-point, away from Γ, VASP relaxed 16 defect structures with PBEsol, and then, with r²SCAN, the best at each charge that the defect held. A relaxation stops, often at its first step in the second functional, once it is predicted to gain under 4 meV more in the first or 8 meV in the second (16 after its first step), and that gain is counted. One that runs out of steps may have up to 50 meV left. The size correction (after Kumagai and Oba) uses a static permittivity of 9.4. Of the structures in PBEsol, 8 began from random distortions, at charges of +1 and −1. Where PBEsol left other forms near the best there, the lowest few were relaxed in r²SCAN too. That stage found no clearly lower state that is counted.", "Every value leaves out spin–orbit coupling, which in r²SCAN narrows the host's gap by 0.07 eV (5%).", "The host was relaxed with its symmetry kept. On a coarser k-mesh that both codes took, VASP's gap with the supercell's PAW files differs from our DFT code's in HSE06 by +0.004 eV (+0.2%), and in DD-RSH-CAM by +0.047 eV (+2.6%). The conduction-band bottom is set by our DFT code's gap, so depths below it from VASP's cells would change by as much against VASP's own.", "DD-RSH-CAM's share of exact exchange comes from the electronic permittivity in r²SCAN, and wasn't made self-consistent. Fitted to the screening in the random-phase approximation on r²SCAN's bands, its inverse range is 1.37 Å⁻¹.", "The search can still miss a lower structure. In 91 settled defects of a random sample, twelve further random starting structures at each charge that they held lowered the least energy at some Fermi level by over 0.1 eV in 11, in r²SCAN's first supercell. The median of those falls was 0.4 eV (17% of the gap), and the largest 1.9 eV. Counting unstable charges too, 27 of 424 states fell by over 0.1 eV. This record's values include no such further random structures.", "To scale any error here, 0.1 eV is 5.5% of this crystal's gap in HSE06. The tests and other runs of ours that the methods' notes cite mostly used earlier builds of the programs."], "on r²SCAN": ["Aligned by the mean electrostatic potential, HSE06's valence-band top lies 0.30 eV below r²SCAN's, and its conduction-band bottom 0.15 eV above r²SCAN's, whose gap is 1.37 eV with the supercell's settings. Unless it is said below, a deep level stays put while those edges move, so its depth changes by that edge's shift.", "With r²SCAN, VASP also relaxed the states that are stable or nearly so in a larger supercell, of 128 atoms whose images lie 13.5 Å apart, and corrected them likewise. That changed their energies by −0.14 eV at +1 and −0.05 eV at −1. In that cell they and the perfect crystal were last relaxed with four k-points in place of one, which by itself changed their energies by up to 0.01 eV, except that a state with a trapped or a widely spread carrier kept one, and takes that change from a state without it. The results include those changes, while the structures are the first cell's. Any other charge takes the change of the nearest one that was repeated. Counting from the valence-band top, the first cell alone gave (0/−1) shallow, about 0.073 eV from the valence-band top by a hydrogen-like model.", "The level (0/−1) is shallow: no deeper state of its hole was found by a search that began in PBEsol, and a hydrogen-like model with a calculated band mass of 0.47 free-electron masses binds it by roughly 0.073 eV.", "At a charge of −1, it has 4 As at 2.11 Å, where B had 4 As at 2.07 Å.", "These energies put the crystal 23 meV per atom above its competing phases of other formulas, which is within the functional's error, so it is taken as level with them, which narrows the chemical potentials' range or fixes them.", "With the Fermi level at the valence-band top, the formation energy is 1.25 eV at a charge of +1. By these runs that charge is never stable, and in a larger cell the defect may not keep it.", "With the Fermi level less than 0.52 eV below the conduction-band bottom its energy is below zero, so it would form until it had pushed the Fermi level back.", "The chemical potentials rest on energies at 0 K in r²SCAN, by our DFT code, of the elements, the host and any competing phases, each relaxed within its symmetry and searched for lower magnetic states in small cells. Those phases were picked from lists of known and predicted crystals by earlier calculations and learned potentials' estimates, so one may have been missed. Unmeasured cells that seem to be only the host with a little of the guest weren't counted.", "The potentials depend on a compound of which our lists have no measured structure. If it isn't really so stable, the defect would usually cost less.", "Only the nearest neighbours are listed, so longer bonds may be left out."], "on HSE06": ["Our DFT code then relaxed the perfect cell and three of the defect's structures in HSE06, on the same lattice. The perfect cell's atoms hardly moved. The valence-band top is the perfect cell's highest level, moved by HSE06's step from its k-point to the true top, and the gap of 1.8 eV is HSE06's by our DFT code.", "A carrier is widely spread in the hybrid. In so small a cell such a hole's exchange with itself and the size correction tend to make its level too deep, and it may really be shallow.", "At each structure's end our DFT code searched for a lower electronic state, with the net spin free. The atoms were held in that search, so it can miss a state that is lower only once they have moved. For the states that count it found none more than 0.03 eV lower.", "With r²SCAN, VASP also relaxed the states that are stable or nearly so in a larger supercell, of 128 atoms whose images lie 13.5 Å apart, and corrected them likewise. That changed their energies by −0.14 eV at +1 and −0.05 eV at −1. In that cell they and the perfect crystal were last relaxed with four k-points in place of one, which by itself changed their energies by up to 0.01 eV, except that a state with a trapped or a widely spread carrier kept one, and takes that change from a state without it. HSE06 wasn't run in that cell, and its energies at those charges are given the same changes. Any other charge takes the change of the nearest one that was repeated.", "As the Fermi level rises through the gap, the defect's charge goes from 0 to −1. (0/−1) lies 0.24 eV above the valence-band top and 1.59 eV below the conduction-band bottom. No positive state was found to be stable in the gap (though the crossing (+1/0) lies only 0.02 eV inside the valence band).", "Counting from the valence-band top, the study from r²SCAN's energies, in the same gap, has (0/−1) shallow, about 0.073 eV from the valence-band top by a hydrogen-like model.", "At a charge of −1, it has 4 As at 2.11 Å, where B had 4 As at 2.07 Å. At a charge of 0, with one unpaired electron, it has 4 As at 2.12 Å, where B had 4 As at 2.07 Å.", "The defect's own relaxation in HSE06 gained 0.00 eV at +1, 0.00 eV at 0 and 0.00 eV at −1. At a charge of 0 a carrier has a wide orbital, which in so small a cell gains up to 0.18 eV too much by exchange with itself, so it may be bound that much less.", "The following capture's numbers are only for information, and aren't settled, since a carrier has a wide orbital, which so small a cell confines. At a charge of 0 the defect can capture an electron from the conduction-band bottom, which frees 1.59 eV. The atoms then move, by 0.4 amu^½ Å in mass-weighted distance, and give 0.07 eV to phonons, so the emission peaks at 1.53 eV. They relax too little within the cell for the phonons' energy to be told from noise, but by a classical estimate the band is 0.14 eV wide at half its height at 300 K. As it came, that energy is 85 meV, for a Huang–Rhys factor of 0.8, which is only for information. The two states' parabolas cross 8.8 eV up, which is the classical barrier to capture without light. Any error in HSE06's gap passes into these energies.", "Only the nearest neighbours are listed, so longer bonds may be left out."], "on DD-RSH-CAM": ["Our DFT code then relaxed the perfect cell and three of the defect's structures in DD-RSH-CAM, on the same lattice. The perfect cell's atoms hardly moved. The valence-band top is the perfect cell's highest level, moved by DD-RSH-CAM's step from its k-point to the true top, and the gap of 1.8 eV is DD-RSH-CAM's by our DFT code. DD-RSH-CAM's share of exact exchange falls from 100% at short range to 11% at long range, which is the inverse of the crystal's electronic permittivity, and is half way between at 0.3 Å.", "At each structure's end our DFT code searched for a lower electronic state, with the net spin free. The atoms were held in that search, so it can miss a state that is lower only once they have moved. For the states that count it found none more than 0.03 eV lower.", "With r²SCAN, VASP also relaxed the states that are stable or nearly so in a larger supercell, of 128 atoms whose images lie 13.5 Å apart, and corrected them likewise. That changed their energies by −0.14 eV at +1 and −0.05 eV at −1. In that cell they and the perfect crystal were last relaxed with four k-points in place of one, which by itself changed their energies by up to 0.01 eV, except that a state with a trapped or a widely spread carrier kept one, and takes that change from a state without it. DD-RSH-CAM wasn't run in that cell, and its energies at those charges are given the same changes. Any other charge takes the change of the nearest one that was repeated.", "Its levels in DD-RSH-CAM aren't settled, since at a charge of +1 and 0 a carrier has a wide orbital, which in so small a cell gains up to 0.2 eV too much by exchange with itself.", "Counting from the valence-band top, the study from r²SCAN's energies, in HSE06's gap of 1.8 eV, has (0/−1) shallow, about 0.073 eV from the valence-band top by a hydrogen-like model.", "These further numbers aren't settled. By DD-RSH-CAM's own states, at +1, 0 and −1, (+1/0) lies 0.06 eV above the valence-band top, and (0/−1) lies 0.31 eV above the valence-band top. The energy of so spread a hole depends on the cell. At its one k-point, the perfect crystal's highest filled level lies 0.37 eV below the valence-band top, and the hole gains up to 0.22 eV by exchange with itself."]}, "run_times": ["HSE06 single point, with a search for lower states, in our DFT code, 2 runs (54 atoms): 76 to 81 s each on 8 vCPUs (AMD EPYC).", "HSE06 relaxation, with a search for lower states, in our DFT code, 4 runs (54 atoms): 43 to 234 s each on 8 vCPUs (AMD EPYC, Intel Xeon).", "HSE06 band edges of the host in our DFT code (2 atoms): 4 s on 16 vCPUs (AMD EPYC).", "DD-RSH-CAM single point, with a search for lower states, in our DFT code (54 atoms): 85 s on 8 vCPUs (AMD EPYC).", "DD-RSH-CAM relaxation, with a search for lower states, in our DFT code, 4 runs (54 atoms): 68 to 180 s each on 8 vCPUs (AMD EPYC, Intel Xeon).", "DD-RSH-CAM band edges of the host in our DFT code (2 atoms): 4 s on 16 vCPUs (AMD EPYC).", "HSE06 single point of a reference in our DFT code, 2 runs (2 to 12 atoms): 12 to 18 s each on 8 vCPUs (AMD EPYC).", "r²SCAN single point, with a search for lower states, in our DFT code, 2 runs (54 atoms): 48 to 49 s each on 8 vCPUs (Intel Xeon).", "r²SCAN single point of a reference in our DFT code, 2 runs (2 to 12 atoms): 3 to 4 s each on 8 vCPUs (AMD EPYC)."]}